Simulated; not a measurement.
{"formula": "TiPd6Ag", "space_group": "P4/mmm", "property": "electric field gradients and quadrupole couplings", "method": {"name": "r²SCAN", "program": "our DFT code", "known_error": "In our tests on 74 crystals, 83 quadrupole couplings of various elements lay typically 10% from the measured ones, and within 25% four times in five, though small ones can be far off."}, "notes": ["The gradients are for atoms at rest. Vzz is the tensor's principal value of largest size. A coupling is the size of eQVzz/h, for the isotope's tabulated quadrupole moment Q (Stone, IAEA, INDC(NDS)-0833, 2021). A site's number counts its element's sites in the structure's order."], "caution": "Some of these results are doubtful; see the notes after them.", "values": {"sites": {"Ti": {"Vzz_1e21_V_per_m2": -0.65, "asymmetry": 0.0, "Vzz_axis": "along c", "isotope": "49Ti", "quadrupole_coupling_size_MHz": 3.87, "highest_NQR_line_MHz": 0.828}, "Pd1": {"Vzz_1e21_V_per_m2": -7.64, "asymmetry": 0.0, "isotope": "105Pd", "quadrupole_coupling_size_MHz": 122, "highest_NQR_line_MHz": 36.6}, "Pd2": {"Vzz_1e21_V_per_m2": 1.12, "asymmetry": 0.0, "isotope": "105Pd", "quadrupole_coupling_size_MHz": 17.9, "highest_NQR_line_MHz": 5.38}, "Pd3": {"Vzz_1e21_V_per_m2": -4.1, "asymmetry": 0.27, "isotope": "105Pd", "quadrupole_coupling_size_MHz": 65.4, "highest_NQR_line_MHz": 19.3}, "Ag": {"Vzz_1e21_V_per_m2": 1.53, "asymmetry": 0.0}}}, "structure": {"cell": {"a": 3.924, "c": 7.861}, "sites": [["Ti", "1a", 0, 0, 0], ["Pd", "1c", 0.5, 0.5, 0], ["Pd", "1d", 0.5, 0.5, 0.5], ["Pd", "4i", 0, 0.5, 0.2391], ["Ag", "1b", 0, 0, 0.5]], "relaxed_in": "r²SCAN", "starting_structure": "a calculated one from the Alexandria database"}, "ground_state": {"method": "r²SCAN", "program": "our DFT code", "energy_above_hull_meV_per_atom": 18, "magnetic_order": "none"}, "notes_on_the_results": {"notes": ["The gradient at Pd1, Pd2 and Pd3 is what is left of large parts that cancel. In our repeats of gradients over 0.3 × 10²¹ V/m² that passed our other checks, our DFT code's and VASP's sizes differed by over a quarter at 3 of 36 sites of Pd and 12 of 55 of Pt.", "At Pd1, Pd2, Pd3 and Ag, a coarser mesh of k-points may change the gradient by up to a quarter, or by 0.04 × 10²¹ V/m² where it is small."]}, "run_times": {"this_property": ["Our DFT code, r²SCAN single point with electric field gradients (8 atoms, 3,150 k-points): 17 s on 16 vCPUs (AMD EPYC).", "Our DFT code, r²SCAN single point with electric field gradients (8 atoms, 1,536 k-points): 35 s on 4 vCPUs (AMD EPYC).", "Together these used 6.9 vCPU-minutes."]}}